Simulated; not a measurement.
{"material": "amorphous Al₉₁Zr₉ oxynitride with 41% N", "nominal_atomic_percent": {"Al": 39.87, "N": 23.03, "O": 33.15, "Zr": 3.94}, "how_its_cells_were_made": "The learned potential PET-MAD-S 1.6 cooled 6 melts of about 101 atoms (starting temperature 3500 to 4200 K) at 76 to 240 K/ps, with its pressure corrected to DFT's, to 45% of their starting temperature, and then to 300 K in a few ps. VASP, in r²SCAN+rVV10 without spin, then relaxed each glass's atoms and volume at 0 K. Springs kept the hot anions from pairing. So fast a quench leaves more disorder than a real glass has, and the composition may really crystallise or unmix.", "cell": "Number 2 of 6. One cell's values scatter about the glass's.", "atoms_in_the_cell": {"Al": 41, "N": 23, "O": 35, "Zr": 4}, "structure": {"method": "A learned potential's quench, last relaxed in r²SCAN+rVV10 by our DFT code.", "cubic_cell_side_angstrom": 10.457, "positions_angstrom": {"Al": [[6.31, 7.84, 0.55], [4.64, 8.62, 5.54], [3.87, 1.29, 4.47], [1.13, 0.75, 4.72], [2.21, 9.11, 7.22], [6.95, 4.98, 4.02], [10.16, 8.68, 3.63], [8.75, 3.04, 5.34], [9.27, 1.64, 10.42], [4.2, 5.65, 4.44], [1.62, 6.39, 8.47], [2.91, 7.83, 2.92], [1.84, 1.24, 9.91], [8.74, 9.32, 0.89], [9.74, 4.0, 2.46], [1.82, 0.2, 2.1], [3.5, 6.77, 0.15], [7.05, 9.12, 3.58], [1.0, 6.26, 2.33], [4.64, 9.65, 1.25], [6.9, 5.73, 9.28], [7.04, 7.15, 6.53], [6.59, 2.08, 3.43], [3.33, 3.87, 9.72], [9.12, 0.9, 3.08], [8.52, 6.65, 1.88], [9.33, 5.26, 7.6], [9.6, 6.9, 10.0], [1.1, 9.03, 9.63], [9.86, 8.21, 6.8], [5.45, 3.44, 5.98], [4.38, 2.03, 1.4], [6.47, 0.38, 9.73], [5.47, 4.79, 1.4], [2.76, 4.49, 2.2], [9.31, 5.94, 4.68], [7.47, 3.23, 0.41], [5.07, 8.54, 8.43], [0.35, 4.15, 10.37], [4.3, 6.16, 7.5], [7.52, 2.7, 8.0]], "N": [[7.81, 6.74, 0.15], [8.58, 8.41, 2.57], [6.91, 3.31, 4.75], [2.3, 0.07, 8.47], [6.06, 2.11, 7.11], [7.6, 1.83, 9.65], [0.88, 2.17, 5.87], [3.79, 8.08, 7.13], [2.8, 6.32, 1.88], [0.85, 8.06, 7.88], [0.18, 10.43, 3.36], [3.35, 5.61, 9.07], [6.51, 8.67, 5.43], [7.48, 0.49, 3.93], [9.68, 4.57, 5.93], [3.97, 3.78, 1.07], [10.46, 5.5, 9.1], [4.87, 5.19, 6.05], [8.66, 1.88, 6.77], [8.45, 5.26, 3.01], [9.31, 3.36, 0.71], [6.0, 6.9, 8.14], [5.8, 10.2, 8.1]], "O": [[2.9, 4.47, 3.97], [3.2, 9.41, 2.21], [7.2, 9.38, 0.02], [9.8, 7.68, 5.07], [9.82, 8.65, 10.1], [2.04, 7.6, 10.05], [7.84, 4.49, 8.23], [1.02, 4.32, 1.68], [9.01, 9.77, 6.9], [8.69, 6.97, 7.41], [1.11, 10.26, 0.49], [2.78, 1.36, 1.06], [3.88, 7.46, 4.34], [4.22, 10.35, 5.48], [1.82, 5.46, 6.85], [5.45, 5.3, 3.16], [4.89, 1.62, 3.11], [5.27, 0.7, 0.59], [3.91, 2.47, 5.75], [4.66, 8.56, 10.24], [6.58, 3.03, 1.9], [2.4, 1.14, 3.61], [9.42, 2.62, 3.6], [8.95, 0.58, 1.32], [4.01, 2.44, 8.98], [0.02, 1.36, 9.23], [1.22, 9.92, 5.94], [0.41, 5.36, 3.81], [7.54, 6.13, 5.21], [5.87, 8.75, 2.2], [6.34, 4.41, 10.3], [10.16, 6.49, 1.21], [1.68, 3.14, 9.79], [5.22, 6.44, 0.74], [1.16, 7.87, 3.12]], "Zr": [[1.33, 4.21, 5.48], [4.21, 1.18, 7.53], [7.19, 0.26, 6.38], [0.02, 0.91, 7.24]]}}, "density": {"method": "The volume that VASP's r²SCAN+rVV10 gave after the learned potential's quench.", "known_error": "It was 4% from the measured density (root mean square) in 45 oxide glasses and dense films.", "g_per_cm3": 3.42}, "thermal_conductivity": {"method": "Calculated by the harmonic theory of Allen and Feldman, in r²SCAN+rVV10 without spin, by our plane-wave PAW DFT code. That relaxed the cell's atoms again at its volume, to 0.003 eV/Å, and found its force constants by perturbation theory, at 500 eV and Γ. They were interpolated to 4×4×4 wavevectors, with the long-ranged forces of the Born charges. A mode's diffusivity sums its couplings to the others by the heat flux, and we gave that sum's delta function a Gaussian's standard deviation of 1.5 meV, which is four spacings of the lower half of the modes. The modes have Bose–Einstein statistics, and the structure is frozen at every temperature. Anharmonicity, the long free paths of sound waves, any electrons' heat and a film's interfaces are left out.", "known_error": "It usually reads low, and it failed its check on films. For about 55 bulk oxide glasses at room temperature, it gave a median 0.8 of the measured value, and 0.65 to 1.1 for eight in ten. About a quarter of those were measured as diffusivities, which we multiplied by our own heat capacities. For 19 oxide and nitride films the median was 0.8 too, but that range was 0.5 to 1.6, and it predicted the changes between one laboratory's films no better than assuming none. In–Zn and In–Ga–Zn oxides read 0.45 to 0.75, and no oxide of Hf or Zr could be checked. Other temperatures are nearly unchecked, and the cold values can be much lower still, as Si₃N₄'s was at 100 K.", "cautions": ["Some of these results are doubtful; see the notes after them."], "at_300_k_w_per_m_k": 1.46, "along_x_y_and_z_at_300_k_w_per_m_k": [1.47, 1.46, 1.45], "by_temperature_w_per_m_k": {"100 K": 0.539, "150 K": 0.874, "200 K": 1.13, "250 K": 1.32, "300 K": 1.46, "400 K": 1.64, "500 K": 1.74, "600 K": 1.81}, "notes_on_the_results": {"cautions": ["In this cell, halving or doubling the Gaussian changes the value at 100 K by 11%."]}}, "dielectric_response": {"method": "Perturbation theory in r²SCAN+rVV10 by our DFT code, on a shifted 2×2×2 mesh, with the ions' part from the harmonic modes at Γ. One soft mode can dominate that part in a cell.", "known_error": "These weren't themselves checked against measurements. In 356 oxide cells both constants were a median 2% above those of a method in VASP, whose static constant erred by about 25% against measured oxides. That one was 1.6 to 1.8 times too high for five of nine films with much La or Zr, and only 0.4 to 0.6 of the four highest measured constants, those of Nb₂O₅, SrTa₂O₆, LaLuO₃ and a bismuth borate.", "electronic_dielectric_constant": 3.71, "static_dielectric_constant": 12.0, "mean_born_charges_e": {"Al": 2.72, "N": -2.43, "O": -2.09, "Zr": 4.33}}, "notes_on_the_results": {"remarks": ["1 of the 6 melts showed Bragg peaks at first, and ended amorphous only when cooled again, faster."]}, "run_times": ["r²SCAN+rVV10 relaxation, perturbation theory with a field and Allen–Feldman sums in our DFT code (103 atoms): 367 s on 16 vCPUs (AMD EPYC)."]}